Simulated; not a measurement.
{"formula": "Cu5Au6Zn", "space_group": "P2/m", "property": "relaxed structure and formation energy", "method": {"name": "r²SCAN", "program": "our DFT code", "known_error": "On alloys and other crystals with few anions or none in our tests, it missed measured formation enthalpies by 0.05 eV per atom and volumes by 1.5% on average. Its competing phases and elements may have used any of our builds. Put on one zero, their energies agreed within 0.13 meV per atom in nine of ten, but about one magnetic run in fifty ended in another state."}, "notes": ["A learned potential took the relaxation's first steps, and DFT finished it. No distortion of lower symmetry was looked for, except any that an order of spins or orbitals brings, so the crystal may be unstable against one.", "The values with spin–orbit coupling rest on a further run, with no atom moved. All the others leave it out. In our tests on six compounds, our DFT code and VASP differed by 0.01 eV per atom on average in the coupling's effect on the formation energy.", "The hull is built from a list of measured and predicted phases of these elements, in the same method. Most of those were relaxed by a learned potential and then loosely by DFT, which in a few left the potential's cell as it was.", "In our tests the cohesive energies of 22 transition metals missed by 0.4 eV per atom on average, and a compound carries its elements' errors in proportion.", "The states at the Fermi level are averaged over about 0.1 eV.", "A label such as Cu1 counts that element's sites, in the structure's order.", "The formation energy is relative to fcc Cu, fcc Au and hcp Zn.", "Our list of phases has no other structure of this formula, so none was compared."], "structure": {"cell": {"a": 4.552, "b": 5.783, "c": 6.766, "beta": 98}, "sites": [["Cu", "1a", 0, 0, 0], ["Cu", "2m", 0.3354, 0, 0.6664], ["Cu", "2n", 0.3364, 0.5, 0.664], ["Au", "2j", 0.5, 0.2488, 0], ["Au", "4o", 0.1648, 0.249, 0.3339], ["Zn", "1b", 0, 0.5, 0]], "relaxed_in": "r²SCAN", "before_relaxation": {"source": "a calculated one from the Alexandria database", "space_group": "P2/m", "cell": {"a": 4.598, "b": 5.89, "c": 6.86, "beta": 99.4}, "sites": [["Cu", "1a", 0, 0, 0], ["Cu", "2m", 0.3385, 0, 0.666], ["Cu", "2n", 0.3391, 0.5, 0.664], ["Au", "2j", 0.5, 0.2487, 0], ["Au", "4o", 0.162, 0.249, 0.3337], ["Zn", "1b", 0, 0.5, 0]]}}, "values": {"formation_energy_eV_per_atom": -0.088, "energy_above_hull_meV_per_atom": 0, "cohesive_energy_eV_per_atom": 3.54, "band_gap_eV": 0.0, "states_at_fermi_level_per_eV_per_atom": 0.29, "unenhanced_sommerfeld_coefficient_mJ_per_K2_per_mol_of_atoms": 0.68, "density_g_per_cm3": 14.73, "volume_Å3_per_atom": 14.7, "magnetic_order": "none", "formation_energy_with_spin_orbit_eV_per_atom": -0.101, "band_gap_with_spin_orbit_eV": 0.0, "states_at_fermi_level_with_spin_orbit_per_eV_per_atom": 0.29, "dimensions_of_bonding": 3, "is_polar": false, "nearest_neighbours_Å": {"Cu–Au": 2.69, "Au–Zn": 2.7}, "neighbours": {"Cu1": "8 Au (4 at 2.69 and 4 at 2.70 Å), 2 Zn at 2.89 Å and 2 Cu at 2.90 Å [cuboctahedron]", "Cu2": "8 Au at 2.69 Å and 4 Cu (1 at 2.87, 2 at 2.89 and 1 at 2.90 Å) [cuboctahedron]", "Cu3": "8 Au (4 at 2.69 and 4 at 2.71 Å), 3 Cu (1 at 2.84 and 2 at 2.89 Å) and 1 Zn at 2.91 Å [cuboctahedron]", "Au1": "6 Cu (4 at 2.69 and 2 at 2.71 Å), 2 Zn at 2.70 Å and 4 Au (1 at 2.88, 2 at 2.90 and 1 at 2.91 Å) [cuboctahedron]", "Au2": "7 Cu (5 at 2.69, 1 at 2.70 and 1 at 2.71 Å), 1 Zn at 2.70 Å and 4 Au (1 at 2.87, 1 at 2.88 and 2 at 2.90 Å) [cuboctahedron]", "Zn": "8 Au at 2.70 Å and 4 Cu (2 at 2.89 and 2 at 2.91 Å) [cuboctahedron]"}, "lowest_mixture_of_other_formulas": [{"formula": "CuAu", "space_group": "P4/mmm", "share_of_atoms": 0.667, "formation_energy_eV_per_atom": -0.055, "structure_is_from": "the Materials Project"}, {"formula": "CuAu2Zn", "space_group": "Fm-3m", "share_of_atoms": 0.333, "formation_energy_eV_per_atom": -0.153, "structure_is_from": "the Materials Project"}], "energy_above_that_mixture_meV_per_atom": -1}, "notes_on_the_results": {"notes": ["The relaxed crystal is itself among the listed phases, one from Alexandria.", "No lower state came from starting with parallel spins."]}, "run_times": {"relaxation_and_ground_state": ["The learned potential PET-MAD, first guess at the structure, which DFT may not use (12 atoms): 9 s on 4 vCPUs (Intel Xeon).", "Our DFT code, r²SCAN single point, 2 runs (12 atoms): 17 s (200 k-points, light settings) and 19 s (54 k-points, spin-polarised) on 4 vCPUs.", "Our DFT code, r²SCAN single point, 3 runs (12 atoms): from 12 s (200 k-points, spin-polarised, light settings) to 17 s (528 k-points) on 16 vCPUs (AMD EPYC), summing to 45 s.", "Our DFT code, r²SCAN relaxation, 2 runs (12 atoms, 6 steps): 18 s (224 k-points) and 36 s (528 k-points) on 16 vCPUs (AMD EPYC).", "Our DFT code, r²SCAN single point with band energies (12 atoms, 270 k-points, bands at 344 k-points): 20 s on 16 vCPUs (AMD EPYC).", "Our DFT code, r²SCAN single point with density of states (12 atoms, 112 k-points, 896-point k-mesh for the density of states): 19 s on 16 vCPUs (AMD EPYC).", "Our DFT code, r²SCAN+SOC single point with density of states (12 atoms, 112 k-points, 896-point k-mesh for the density of states): 69 s on 16 vCPUs (AMD EPYC).", "Together these used 58 vCPU-minutes."]}}